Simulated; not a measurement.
{"material": "perovskite SrTiO₃ with 1 N for O and 1 F for O in 4 formula units, in the lowest arrangement found, stress-free", "wanted": "its permittivity, soft modes and gap, as a capacitor's dielectric", "series": ["perovskite SrTiO₃ with n times 1 N for O and 1 F for O, in the lowest arrangement found, stress-free: the share changes"], "method": "Plane-wave PAW DFT in VASP 6.6.1 (a patched build, r10), at 0 K and without spin, in a neutral periodic cell, Sr₄Ti₄O₁₀NF. It has a cutoff of 600 eV, mostly the GW potentials, a correction for Pulay stress, and 16 k-points, moved a quarter of a step off Γ. The learned potential PET-MAD relaxed all 10 distinct arrangements of the added and missing atoms. It then searched for distortions from 214 shaken starts, and PBEsol relaxed its lowest 5 minima and went on from the lowest. The arrangements had two searches, of which the second and longer favoured symmetric ones, and replaced the first only if PBEsol put it 3 meV per formula unit lower. Each functional relaxed the atoms and the lattice itself, and went on downhill wherever a vibration at Γ was unstable, alone or with a strain, whose stiffness was taken from the learned potential. So only distortions with this cell's period were tried. Force constants are by central differences: along all 57 directions in PBEsol, and along the soft and polar ones (16 in r²SCAN+rVV10 and 19 in the LDA) in the others, with PBEsol's between the rest. Optical permittivities and Born charges are by perturbation theory, which VASP doesn't have for meta-GGAs. So each permittivity that is labelled r²SCAN+rVV10 has that functional's structure and forces, but PBEsol's optical part and Born charges on that structure. For fields of 1 MV/cm, the atoms are relaxed at fixed strain under the field's forces on their zero-field Born charges, with the symmetry that the field leaves. Gaps are on a finer mesh through Γ. A hybrid's is for the r²SCAN+rVV10 structure, as PBEsol's gap there plus the hybrid's change from it on a coarse mesh. The dielectric-dependent hybrid is PBE0 with its share of exact exchange set to 1 over PBEsol's mean optical permittivity there.", "definitions": "Permittivities are relative and at fixed strain, for one domain with classical ions at 0 K, and have no part from moving walls, hopping defects or carriers. a, b and c are the conventional axes of the ideal perovskite structure, as this cell deforms them. Where it shears them, values along a, b and c are along the three perpendicular directions that lie nearest to them. A mean is a third of the trace. A numerical range is for every force constant being 0.1 eV/Å² stiffer or softer, and a permittivity is given as over a value where a direction that carries a dipole is too flat to resolve. The permittivity between two fields is the change in electric displacement over the change in field, each applied to the relaxed cell. An axis's soft mode is the lowest transverse vibration that gives at least a tenth of the ions' permittivity along it, or else the one that gives most. Where several give about a tenth, a slight change in the forces can change which that is. A negative frequency is an imaginary one. A polar distortion is one that allows a polarisation which the ions on their ideal sites wouldn't, and may be only a dopant's off-centring. Shifts are from the nearest ideal sites, less the anions' mean shift. Their polarisation has no part from the electrons, and includes that of the atoms that move around a dopant or vacancy, which isn't ferroelectricity. Space groups hold within 0.012 Å, and coordinations are Hoppe's effective ones. A cell's framework is the bonds of the cations on Ti's sites, up to 1.3 times each one's mean length. The cell counts as its phase while it keeps most of the ideal framework's bonds, gains few others, and keeps roughly its shape, so it may be tilted, distorted, or rebuilt around a dopant.", "known_errors": ["Against measurements, where the first method is judged by marks that were set beforehand. In these checks alone, a cell with any polar distortion counts as having a 1/ε of 0, since none of the measured crystals is ferroelectric.", "1/ε of titanates and KTaO₃ at room temperature, in r²SCAN+rVV10, PBEsol and the LDA: 5 values are off by a mean 46%, 61% and 32%, or with signs −43%, −61% and −12% (mark 20%). That misses. Scored again afterwards, with each polar cell's own permittivity: 5 values are off by a mean 36%, 42% and 32%, or with signs −33%, −41% and −12%.", "1/ε of rutile, titanates and BaZrO₃ under 50 K, in r²SCAN+rVV10, PBEsol and the LDA: 6 values are off by a mean 32%, 49% and 31%, or with signs −27%, −49% and −2.7% (mark 20%). That misses.", "1/ε between undoped oxides or their axes, in r²SCAN+rVV10, PBEsol and the LDA: 20 changes are off by 23%, 24% and 26% of their mean size (mark 50%); the sign is right in 20, 20 and 20 of 20 (mark 80%). That passes. Scored again afterwards, with each polar cell's own permittivity: 20 changes are off by 24%, 26% and 26% of their mean size; the sign is right in 20, 19 and 20 of 20.", "1/ε with doping or alloying, in rutile, perovskites and MgO, where Al in rutile has only a sign, in r²SCAN+rVV10, PBEsol and the LDA: 7 changes are off by 132%, 122% and 136% of their mean size (mark 50%); the sign is right in 8, 5 and 7 of 10 (mark 80%). That misses. Scored again afterwards, with each polar cell's own permittivity: 7 changes are off by 62%, 72% and 63% of their mean size; the sign is right in 8, 6 and 7 of 10.", "Whether a crystal, alloy or strained film is ferroelectric when cold, in r²SCAN+rVV10, PBEsol and the LDA: it's right in 17, 15 and 17 of 19 (mark 80%). That passes.", "SrTiO₃'s permittivity between ±1 MV/cm at room temperature, from a fit that is probably extrapolated, and which of two directions in rutile a field lowers more, in r²SCAN+rVV10, PBEsol and the LDA: 1 value is off by 39%, 54% and 17%, or with signs 39%, 54% and 17% (mark 30%); the sign is right in 1, 1 and 1 of 1 (mark 100%). That misses.", "Undoped oxides' soft modes at room temperature, in r²SCAN+rVV10, PBEsol and the LDA: 11 values are off by a mean 17%, 27% and 15%, or with signs −14%, −27% and −9% (mark 15%). That misses.", "Undoped oxides' lattice constants at room temperature, in r²SCAN+rVV10, PBEsol and the LDA: 12 values are off by a mean 0.2%, 0.3% and 1.2%, or with signs −0.2%, −0.3% and −1.2% (mark 0.5%). That passes.", "Undoped oxides' optical permittivity, which for the first method is PBEsol's on its structure, in r²SCAN+rVV10, PBEsol and the LDA: 7 values are off by a mean 15%, 16% and 15%, or with signs 15%, 16% and 15% (mark 10%). That misses.", "Undoped oxides' gaps, mostly optical ones, in HSE06, the dielectric-dependent hybrid, r²SCAN+rVV10, PBEsol and the LDA: 18 values are off by a mean 8%, 6%, 29%, 42% and 40%, or with signs −2.6%, 3.0%, −29%, −42% and −40% (mark 10%); 11 changes are off by 38%, 20%, 38%, 48% and 43% of their mean size (mark 50%); the sign is right in 10, 11, 10, 9 and 10 of 11 (mark 80%). That passes.", "Undoped SrTiO₃ is slightly ferroelectric here in r²SCAN+rVV10 and PBEsol, but not in the LDA, so a change that undoes this can raise its permittivity. The real crystal isn't polar even when cold, because of its ions' quantum motion, which is left out here.", "A ferroelectric cell's permittivity is that of one frozen domain. So a dopant or strain that makes it more polar can lower it here, and yet raise it at room temperature, by bringing the Curie point nearer. No such permittivity has a check against measurements.", "A finer k-mesh moved a soft mode's force constant by up to 0.1 eV/Å² in rutile, anatase and SrTiO₃, which is about 3% of a permittivity of 100, and 30% of one of 1,000. Equivalent axes can differ by as much. Four cases were repeated whole on finer meshes, which moved their gaps by under 1%.", "In the first 63 repeats in Quantum ESPRESSO, with other potentials, PBEsol's 1/ε differed by a median 3%. Soft crystals differed more: KTaO₃'s permittivity was about 330 here and 2,500 there, and BaO's 109 and 75.", "A doped cell is one arrangement, and not an average over them. So the arrangement, and the cell's shape, can decide the sign of a change, and of a trend with the share.", "The learned potential slightly favours polar forms. Of the first 135 cells that were searched again from another seed, two ended lower, by 1 and 4 meV per formula unit. "], "doubts": ["Some of these results are doubtful; see the notes after them."], "static_permittivity_along_a_b_c": {"r²SCAN+rVV10": [115, 58.3, 113], "PBEsol": [121, 53.3, 131], "LDA": [98.3, 110, 91.7]}, "mean_static_permittivity": {"r²SCAN+rVV10": 95.4, "PBEsol": 102, "LDA": 100.0}, "optical_permittivity_along_a_b_c": {"PBEsol on the r²SCAN+rVV10 structure": [6.07, 6.08, 6.06], "PBEsol": [6.03, 6.03, 6.06], "LDA": [6.1, 6.21, 6.13]}, "along c (the most polarisable axis in PBEsol)": {"static_permittivity's_numerical_range": {"r²SCAN+rVV10": [105, 133], "PBEsol": [119, "no upper bound"], "LDA": [87.9, 101]}, "permittivity_between_fields_of_±1_MV_per_cm": {"r²SCAN+rVV10": 105, "PBEsol": 120, "LDA": 88.0}, "polarisation_gained_in_each_field_uC_per_cm2": {"r²SCAN+rVV10": [9.24, 9.24], "PBEsol": [10.55, 10.58], "LDA": [7.7, 7.7]}, "energy_stored_in_each_field_J_per_cm3": {"r²SCAN+rVV10": [4.4, 4.4], "PBEsol": [5.06, 5.08], "LDA": [3.76, 3.76]}}, "soft_mode_along_a_b_c_per_cm": {"r²SCAN+rVV10": [114, 135, 150], "PBEsol": [112, 120, 141], "LDA": [135, 93, 164]}, "its_share_of_the_ions'_permittivity": {"r²SCAN+rVV10": [0.23, 0.43, 0.78], "PBEsol": [0.12, 0.17, 0.2], "LDA": [0.59, 0.17, 0.8]}, "the_cell's_lowest_and_highest_optical_vibration_per_cm": {"PBEsol": [32, 926]}, "gap_eV": {"r²SCAN+rVV10": 1.96, "PBEsol": 1.69, "LDA": 1.51, "HSE06": 2.91, "dielectric-dependent hybrid": 2.97}, "dielectric-dependent_hybrid's_share_of_exact_exchange": 0.165, "space_group": {"r²SCAN+rVV10": "Pm, with a polar distortion", "PBEsol": "P1, with a polar distortion", "LDA": "Pm, with a polar distortion"}, "a_b_c_A": {"r²SCAN+rVV10": [3.883, 3.974, 3.896], "PBEsol": [3.872, 3.973, 3.892], "LDA": [3.839, 3.917, 3.862]}, "angles_deg": {"r²SCAN+rVV10": [90.0, 90.0, 90.0], "PBEsol": [90.0, 90.0, 90.0], "LDA": [90.0, 90.0, 90.0]}, "volume_per_formula_unit_A3": {"r²SCAN+rVV10": 60.13, "PBEsol": 59.87, "LDA": 58.08}, "mean_polar_shift_of_Ti_along_a_b_c_A": {"r²SCAN+rVV10": [-0.037, -0.05, 0.0], "PBEsol": [-0.044, -0.058, 0.0], "LDA": [-0.039, -0.032, 0.0]}, "polarisation_of_the_ions'_shifts_by_formal_charges_uC_per_cm2": {"r²SCAN+rVV10": 7.8, "PBEsol": 9.3, "LDA": 5.4}, "mean_angle_at_the_anions_that_join_octahedra_deg": {"r²SCAN+rVV10": 170.3, "PBEsol": 168.9, "LDA": 168.4}, "what_explains_them_in_r²SCAN+rVV10": {"by_element": {"Sr": {"mean_bond_A": 2.739, "shortest_bond_A": 2.576, "coordination": 11.2, "largest_shift_A": 0.09, "mean_PBEsol_born_charge_along_a_b_c_e": [2.5, 2.57, 2.54]}, "Ti": {"mean_bond_A": 1.947, "shortest_bond_A": 1.822, "coordination": 5.6, "largest_shift_A": 0.2, "mean_PBEsol_born_charge_along_a_b_c_e": [6.74, 6.17, 6.78]}, "O": {"largest_shift_A": 0.26, "mean_PBEsol_born_charge_along_a_b_c_e": [-3.38, -2.56, -3.4]}, "N": {"largest_shift_A": 0.23, "mean_PBEsol_born_charge_along_a_b_c_e": [-1.84, -6.87, -1.93]}, "F": {"largest_shift_A": 0.28, "mean_PBEsol_born_charge_along_a_b_c_e": [-1.3, -2.48, -1.43]}}, "framework's_bonds": {"ideal": 24, "lost": 0, "new": 0}, "valence_edge": {"over_the_mean_potential_at_the_oxygen_cores_eV": 122.7, "elements'_shares": {"N": 0.44, "O": 0.44, "Ti": 0.07, "Sr": 0.05}}, "conduction_edge": {"over_the_mean_potential_at_the_oxygen_cores_eV": 124.66, "elements'_shares": {"Ti": 0.91, "O": 0.06}}}, "changes": {"from": "perovskite SrTiO₃, stress-free", "1000 over the mean static permittivity": {"r²SCAN+rVV10": 9.0, "PBEsol": 6.7, "LDA": 8.5, "methods_agree_on_the_sign": "yes"}, "the permittivity between fields of ±1 MV/cm along the most polarisable axis": {"r²SCAN+rVV10": -134.0, "PBEsol": -147.0, "LDA": -107.0, "methods_agree_on_the_sign": "yes"}, "the gap, in eV": {"r²SCAN+rVV10": -0.42, "PBEsol": -0.43, "LDA": -0.47, "HSE06": -0.58, "dielectric-dependent hybrid": -0.45, "methods_agree_on_the_sign": "yes"}}, "second_code": {"method": "PBEsol in Quantum ESPRESSO 7.5, with PseudoDojo's norm-conserving potentials at 100 Ry, on VASP's PBEsol structure and k-points. It has its own optical permittivity, Born charges and forces, with the ions free only along VASP's responses to fields. A negative inverse means that this structure is unstable there.", "1000_over_each_principal_static_permittivity": {"VASP": [7.6, 8.2, 18.9], "Quantum ESPRESSO": [8.0, 8.5, 19.0]}, "mean_optical_permittivity": {"VASP": 6.04, "Quantum ESPRESSO": 5.97}, "its_pressure_less_VASP's_GPa": -0.4}, "r²SCAN+rVV10_structure": {"cell_A": [[3.884, 3.975, 0.0], [3.882, -3.973, 0.0], [0.0, 0.0, -7.792]], "fractional_positions": {"Sr": "0.9923 0.9975 0.4923; 0.9923 0.9975 0.0077; 0.4977 0.5041 0.4977; 0.4977 0.5041 0.0023", "Ti": "0.0175 0.4742 0.7500; 0.9882 0.5063 0.2500; 0.4744 0.0179 0.7500; 0.4915 0.0054 0.2500", "O": "0.9956 0.5076 0.4998; 0.9956 0.5076 0.0002; 0.5122 0.9912 0.4996; 0.2671 0.2571 0.2500; 0.5122 0.9912 0.0004; 0.2830 0.7213 0.7500; 0.2417 0.7595 0.2500; 0.7214 0.2828 0.7500; 0.7680 0.2338 0.2500; 0.7417 0.7333 0.2500", "N": "0.2219 0.2212 0.7500", "F": "0.7880 0.7864 0.7500"}}, "notes_on_the_results": {"doubts": ["In PBEsol a vibration that carries a dipole is so soft that the static permittivity along c (the most polarisable axis in PBEsol) is uncertain by more than 20%.", "The functionals end in different space groups, which adds to their differences.", "In r²SCAN+rVV10, PBEsol and the LDA the cell is polar, so its permittivity may be a frozen ferroelectric's, and far from that at room temperature."]}, "run_times": ["a search with the learned potential PET-MAD (20 atoms): 170 s on 16 vCPUs (AMD EPYC).", "a search with the learned potential PET-MAD (20 atoms): 144 s on 32 vCPUs (Intel Xeon).", "PBEsol permittivity and Born charges by perturbation theory in Quantum ESPRESSO (20 atoms): 1,278 s on 16 vCPUs (AMD EPYC).", "PBEsol forces on displaced atoms in Quantum ESPRESSO, 3 runs (20 atoms): 372 to 520 s each on 16 vCPUs (AMD EPYC)."]}